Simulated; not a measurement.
{"series": "Capture at the (+4/+3) level of defects on a site of O in bixbyite In₂O₃", "what_changes": "the atom that is put in", "about": "These values are gathered from the members' own records, and the series may have further members that aren't given here. A pair of members is compared in the methods that have both. The methods disagree on it if two put it in opposite orders, each by more than any stated margin, and it's otherwise too close to tell if one is within that margin. Signs are counted likewise. A percentage is null where the mean size is within the margin. Agreement between methods doesn't show that they're right.", "quantities": [{"quantity": "the level above the valence band, in eV", "methods_and_checks": ["DFT, in supercells of 120 to 224 sites, with the screened hybrid HSE06, r²SCAN with 1/ε∞ of exact exchange (DD-r²SCAN), the middle-range hybrid HISS and plain r²SCAN. Each has its own band edges and its own curves, along the line between the two charges' minima. A small v is a vacancy. HSE06's levels passed their lab check, missing 55 measured ones, mostly in Si, Ge and GaN, by 0.13 eV on average (10% of the gap), while HISS's and r²SCAN's failed it. HSE06's differences within a host missed by 0.14 eV, nearly their own mean size, its only three in oxides were about 0.4 eV too shallow, and no gate oxide or silicon nitride was checked."], "members": [{"member": "P_O", "note": "+4 is never the stable charge. Its own record has further notes. In P_O(+4), P has left its site. In P_O(+3), P has left its site.", "HSE06": 1.38, "DD-r²SCAN": 1.91, "HISS": 1.93}, {"member": "As_O", "note": "+4 is never the stable charge. Its own record has further notes. In As_O(+4), As has left its site. In As_O(+3), As has left its site.", "HSE06": 1.43, "DD-r²SCAN": 1.93, "HISS": 1.9, "r²SCAN": 0.76}, {"member": "Se_O", "note": "+3 is never the stable charge. Its own record has further notes. In Se_O(+4), Se has left its site. In Se_O(+3), Se has left its site.", "HSE06": 2.01, "DD-r²SCAN": 2.41, "HISS": 2.6, "r²SCAN": 1.09}, {"member": "Te_O", "note": "+3 is never the stable charge. Its own record has further notes. In Te_O(+4), Te has left its site. In Te_O(+3), Te has left its site.", "HSE06": 2.0, "DD-r²SCAN": 2.45, "HISS": 2.6, "r²SCAN": 1.16}], "agreement": {"margin": 0.03, "all methods": {"on_each_member's_sign": {"agree": 4, "disagree": 0}, "on_each_pair's_order": {"agree": 4, "disagree": 0, "too_close_to_tell": 2}}, "DD-r²SCAN against HSE06": {"on_each_member's_sign": {"agree": 4, "disagree": 0}, "on_each_pair's_order": {"agree": 4, "disagree": 0, "too_close_to_tell": 2}, "mean_difference": 0.47, "mean_absolute_difference_as_percent_of_the_mean_size": 27.6, "mean_absolute_difference_in_changes_between_members_as_percent_of_their_mean_size": 17.9}, "HISS against HSE06": {"on_each_member's_sign": {"agree": 4, "disagree": 0}, "on_each_pair's_order": {"agree": 4, "disagree": 0, "too_close_to_tell": 2}, "mean_difference": 0.553, "mean_absolute_difference_as_percent_of_the_mean_size": 32.4, "mean_absolute_difference_in_changes_between_members_as_percent_of_their_mean_size": 17.5}, "r²SCAN against HSE06": {"on_each_member's_sign": {"agree": 3, "disagree": 0}, "on_each_pair's_order": {"agree": 2, "disagree": 0, "too_close_to_tell": 1}, "mean_difference": -0.81, "mean_absolute_difference_as_percent_of_the_mean_size": 44.7, "mean_absolute_difference_in_changes_between_members_as_percent_of_their_mean_size": 43.1}}}, {"quantity": "the mean of the two charges' relaxation energies, in eV", "methods_and_checks": ["DFT, in supercells of 120 to 224 sites, with the screened hybrid HSE06, r²SCAN with 1/ε∞ of exact exchange (DD-r²SCAN), the middle-range hybrid HISS and plain r²SCAN. Each has its own band edges and its own curves, along the line between the two charges' minima. A small v is a vacancy. These missed their lab check: 20 in HSE06, mostly in GaN, were too large by 0.17 eV on average (53% of their mean), as an offset and not a factor, though changes within a host were good to 28%."], "members": [{"member": "P_O", "note": "+4 is never the stable charge. Its own record has further notes. In P_O(+4), P has left its site. In P_O(+3), P has left its site.", "HSE06": 0.94, "DD-r²SCAN": 1.03, "HISS": 1.14}, {"member": "As_O", "note": "+4 is never the stable charge. Its own record has further notes. In As_O(+4), As has left its site. In As_O(+3), As has left its site.", "HSE06": 0.95, "DD-r²SCAN": 1.02, "HISS": 1.08, "r²SCAN": 0.8}, {"member": "Se_O", "note": "+3 is never the stable charge. Its own record has further notes. In Se_O(+4), Se has left its site. In Se_O(+3), Se has left its site. HSE06's, DD-r²SCAN's, HISS's and r²SCAN's rest on an extended curve.", "HSE06": 1.86, "DD-r²SCAN": 2.01, "HISS": 2.19, "r²SCAN": 1.6}, {"member": "Te_O", "note": "+3 is never the stable charge. Its own record has further notes. In Te_O(+4), Te has left its site. In Te_O(+3), Te has left its site. HSE06's, DD-r²SCAN's, HISS's and r²SCAN's rest on an extended curve.", "HSE06": 1.16, "DD-r²SCAN": 1.25, "HISS": 1.35, "r²SCAN": 0.98}], "agreement": {"margin": 0.03, "all methods": {"on_each_member's_sign": {"agree": 4, "disagree": 0}, "on_each_pair's_order": {"agree": 5, "disagree": 0, "too_close_to_tell": 1}}, "DD-r²SCAN against HSE06": {"on_each_member's_sign": {"agree": 4, "disagree": 0}, "on_each_pair's_order": {"agree": 5, "disagree": 0, "too_close_to_tell": 1}, "mean_difference": 0.1, "mean_absolute_difference_as_percent_of_the_mean_size": 8.1, "mean_absolute_difference_in_changes_between_members_as_percent_of_their_mean_size": 8.1}, "HISS against HSE06": {"on_each_member's_sign": {"agree": 4, "disagree": 0}, "on_each_pair's_order": {"agree": 5, "disagree": 0, "too_close_to_tell": 1}, "mean_difference": 0.213, "mean_absolute_difference_as_percent_of_the_mean_size": 17.3, "mean_absolute_difference_in_changes_between_members_as_percent_of_their_mean_size": 20.5}, "r²SCAN against HSE06": {"on_each_member's_sign": {"agree": 3, "disagree": 0}, "on_each_pair's_order": {"agree": 3, "disagree": 0}, "mean_difference": -0.197, "mean_absolute_difference_as_percent_of_the_mean_size": 14.9, "mean_absolute_difference_in_changes_between_members_as_percent_of_their_mean_size": 12.1}}}, {"quantity": "the classical barrier to capturing an electron, in eV, where the level is in the gap and the curves give one under 2.5", "methods_and_checks": ["DFT, in supercells of 120 to 224 sites, with the screened hybrid HSE06, r²SCAN with 1/ε∞ of exact exchange (DD-r²SCAN), the middle-range hybrid HISS and plain r²SCAN. Each has its own band edges and its own curves, along the line between the two charges' minima. A small v is a vacancy. These missed their lab check: half of 16 in HSE06 were 0.12 to 2.3 eV where the measured activation energy is under 0.09, so a high one doesn't show that the real capture is slow."], "members": [{"member": "P_O", "note": "+4 is never the stable charge. Its own record has further notes. In P_O(+4), P has left its site. In P_O(+3), P has left its site. HSE06's, DD-r²SCAN's and HISS's rest on an extended curve.", "HSE06": 0.16}, {"member": "As_O", "note": "+4 is never the stable charge. Its own record has further notes. In As_O(+4), As has left its site. In As_O(+3), As has left its site. HSE06's, DD-r²SCAN's, HISS's and r²SCAN's rest on an extended curve.", "HSE06": 0.02, "DD-r²SCAN": 0.09, "HISS": 0.06, "r²SCAN": 0.01}, {"member": "Se_O", "note": "+3 is never the stable charge. Its own record has further notes. In Se_O(+4), Se has left its site. In Se_O(+3), Se has left its site. HSE06's, DD-r²SCAN's, HISS's and r²SCAN's rest on an extended curve."}, {"member": "Te_O", "note": "+3 is never the stable charge. Its own record has further notes. In Te_O(+4), Te has left its site. In Te_O(+3), Te has left its site. HSE06's, DD-r²SCAN's, HISS's and r²SCAN's rest on an extended curve.", "HSE06": 0.06, "DD-r²SCAN": 0.0, "HISS": 0.03, "r²SCAN": 0.05}]}, {"quantity": "the classical barrier to capturing a hole, in eV, where the level is in the gap and the curves give one under 2.5", "methods_and_checks": ["DFT, in supercells of 120 to 224 sites, with the screened hybrid HSE06, r²SCAN with 1/ε∞ of exact exchange (DD-r²SCAN), the middle-range hybrid HISS and plain r²SCAN. Each has its own band edges and its own curves, along the line between the two charges' minima. A small v is a vacancy. These missed their lab check: half of 16 in HSE06 were 0.12 to 2.3 eV where the measured activation energy is under 0.09, so a high one doesn't show that the real capture is slow."], "members": [{"member": "P_O", "note": "+4 is never the stable charge. Its own record has further notes. In P_O(+4), P has left its site. In P_O(+3), P has left its site.", "HSE06": 0.04, "DD-r²SCAN": 0.27, "HISS": 0.21}, {"member": "As_O", "note": "+4 is never the stable charge. Its own record has further notes. In As_O(+4), As has left its site. In As_O(+3), As has left its site.", "HSE06": 0.08, "r²SCAN": 0.0}, {"member": "Se_O", "note": "+3 is never the stable charge. Its own record has further notes. In Se_O(+4), Se has left its site. In Se_O(+3), Se has left its site.", "HSE06": 0.0, "DD-r²SCAN": 0.01, "HISS": 0.01, "r²SCAN": 0.08}, {"member": "Te_O", "note": "+3 is never the stable charge. Its own record has further notes. In Te_O(+4), Te has left its site. In Te_O(+3), Te has left its site.", "r²SCAN": 0.0}]}]}